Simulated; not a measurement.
{"formula": "LiBa2NpS6", "space_group": "C2/m", "property": "altermagnetism and spin splitting", "method": {"name": "r²SCAN+rVV10", "program": "dft", "known_error": "Its classing of a given order agreed with a second analysis for all 137 antiferromagnets in our tests, so it is as sure as the calculated order and structure."}, "notes": ["These values belong to the calculated collinear order, which may well not be the real one, and another order would have others.", "The values leave out spin–orbit coupling.", "The remaining notes are on the crystal's structure and ground state.", "A partly filled 5f shell has several states in r²SCAN, and a calculation can end in one that is up to 0.1 eV per atom above the lowest, with another gap and another ranking of the magnetic orders.", "The moments on neptunium are the spins alone, without the orbital moment, which opposes the spin and is usually as large or larger. The real moments on neptunium, and their order, may be quite different, or they may vanish.", "r²SCAN puts the filled 5f levels of neptunium too high and the empty ones too low, which can close a gap."], "caution": "The crystal's structure or ground state is in some doubt; see the notes after the results.", "values": {"is_altermagnet": false, "largest_spin_moment_within_a_sphere_μB": 1.59}, "structure": {"cell": {"a": 12.152, "b": 6.951, "c": 7.072, "beta": 125.46}, "sites": [["Li", "2a", 0, 0, 0], ["Ba", "4i", 0.2523, 0, 0.7521], ["Np", "2d", 0, 0.5, 0.5], ["S", "4i", 0.2484, 0, 0.2829], ["S", "8j", 0.0173, 0.2475, 0.7683]], "relaxed_in": "r²SCAN+rVV10", "starting_structure": "a calculated one from the Alexandria database"}, "ground_state": {"method": "r²SCAN+rVV10", "program": "dft", "energy_above_hull_meV_per_atom": 145, "magnetic_order": "antiferromagnetic"}, "notes_on_the_results": {"notes": ["In the calculated order, spins are parallel out to 6.95 Å, and opposed in half of the Np–Np pairs at 7.01 Å and in all at 7.07 Å. The real crystal's pattern can be another.", "It isn't an altermagnet, since a translation takes one spin's atoms to the other's, which makes the two spins' bands the same at every k-point. None of the orders that were searched is one.", "The remaining notes are on the crystal's structure and ground state.", "The crystal's relaxation began in space group P2_1/c with 20 atoms in the primitive cell, and ended within 0.03 Å of the higher symmetry of space group C2/m.", "Only some starts reach its moments, and DFT often gives such a metal moments that the real one lacks, so this one's may not be real."]}}